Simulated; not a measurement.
{"formula": "Mo2Pd9Cu", "space_group": "P4/mmm", "property": "relaxed structure and formation energy", "method": {"name": "r²SCAN", "program": "dft", "known_error": "On alloys and other crystals with few anions or none in our tests, it missed measured formation enthalpies by 0.05 eV per atom and volumes by 1.5% on average. Its competing phases and elements may have used any of our builds. Put on one zero, their energies agreed within 0.13 meV per atom in nine of ten, but about one magnetic run in fifty ended in another state."}, "notes": ["A learned potential took the relaxation's first steps, and DFT finished it. No distortion of lower symmetry was looked for, except any that an order of spins or orbitals brings, so the crystal may be unstable against one.", "The hull is built from a list of measured and predicted phases of these elements, in the same method. Most of those were relaxed by a learned potential and then loosely by DFT, which in a few left the potential's cell as it was.", "In our tests the cohesive energies of 22 transition metals missed by 0.4 eV per atom on average, and a compound carries its elements' errors in proportion.", "The states at the Fermi level are averaged over about 0.1 eV.", "A label such as Pd1 counts that element's sites, in the structure's order.", "The formation energy is relative to bcc Mo, fcc Pd (ferromagnetic in r²SCAN, unlike the real metal; the moments lower that metal by about 10 meV per Pd atom) and fcc Cu.", "Our list of phases has no other structure of this formula, so none was compared.", "r²SCAN can give a metal moments that are too large, or that the real one lacks, and can choose the wrong order."], "structure": {"cell": {"a": 3.886, "c": 11.685}, "sites": [["Mo", "2g", 0, 0, 0.3235], ["Pd", "1c", 0.5, 0.5, 0], ["Pd", "2e", 0, 0.5, 0.5], ["Pd", "2h", 0.5, 0.5, 0.3347], ["Pd", "4i", 0, 0.5, 0.168], ["Cu", "1a", 0, 0, 0]], "relaxed_in": "r²SCAN", "before_relaxation": {"source": "a calculated one from the Alexandria database", "space_group": "P4/mmm", "cell": {"a": 3.93, "c": 11.787}, "sites": [["Mo", "2g", 0, 0, 0.324], ["Pd", "1c", 0.5, 0.5, 0], ["Pd", "2e", 0, 0.5, 0.5], ["Pd", "2h", 0.5, 0.5, 0.335], ["Pd", "4i", 0, 0.5, 0.1685], ["Cu", "1a", 0, 0, 0]]}}, "values": {"formation_energy_eV_per_atom": -0.034, "energy_above_hull_meV_per_atom": 59, "cohesive_energy_eV_per_atom": 4.37, "band_gap_eV": 0.0, "states_at_fermi_level_per_eV_per_atom": 0.53, "unenhanced_sommerfeld_coefficient_mJ_per_K2_per_mol_of_atoms": 1.25, "density_g_per_cm3": 11.42, "volume_Å3_per_atom": 14.7, "magnetic_order": "antiferromagnetic", "kind_of_order_is_decided_in_this_method": true, "net_moment_μB_per_formula_unit": 0.0, "dimensions_of_bonding": 3, "is_polar": false, "nearest_neighbours_Å": {"Mo–Pd": 2.66, "Pd–Pd": 2.74, "Pd–Cu": 2.75}, "neighbours": {"Mo": "12 Pd (4 at 2.66, 4 at 2.75 and 4 at 2.83 Å) [cuboctahedron]", "Pd1": "4 Cu at 2.75 Å and 8 Pd at 2.76 Å [cuboctahedron]", "Pd2": "8 Pd (4 at 2.74 and 4 at 2.75 Å) and 4 Mo at 2.83 Å [cuboctahedron]", "Pd3": "8 Pd (4 at 2.74 and 4 at 2.75 Å) and 4 Mo at 2.75 Å [cuboctahedron]", "Pd4": "2 Mo at 2.66 Å, 8 Pd (6 at 2.75 and 2 at 2.76 Å) and 2 Cu at 2.76 Å [cuboctahedron]", "Cu": "12 Pd (4 at 2.75 and 8 at 2.76 Å) [cuboctahedron]"}, "shortest_distances_of_other_pairs_Å": {"Mo–Cu": 3.78, "Mo–Mo": 3.89, "Cu–Cu": 3.89}, "lowest_mixture_of_other_formulas": [{"formula": "MoPd8", "space_group": "I4/mmm", "share_of_atoms": 0.5, "formation_energy_eV_per_atom": -0.092, "structure_is_from": "Alexandria"}, {"formula": "MoPd2", "space_group": "Immm", "share_of_atoms": 0.333, "formation_energy_eV_per_atom": -0.079, "structure_is_from": "the Materials Project"}, {"formula": "PdCu", "space_group": "Pm-3m", "share_of_atoms": 0.167, "formation_energy_eV_per_atom": -0.124, "structure_is_from": "the Materials Project"}], "energy_above_that_mixture_meV_per_atom": 59}, "run_times": {"relaxation_and_ground_state": ["The learned potential PET-MAD, first guess at the structure, which DFT may not use (12 atoms): 10 s on 4 vCPUs (Intel Xeon).", "r²SCAN single point, 7 runs (12 atoms): from 17 s (243 k-points, light settings) to 39 s (243 k-points, spin-polarised, light settings) on 4 vCPUs (Intel Xeon), summing to 3.2 min.", "r²SCAN single point, 14 runs (spin-polarised): from 10 s (12 atoms, 486 k-points) to 80 s (24 atoms, 324 k-points) on 16 vCPUs, summing to 7.7 min.", "r²SCAN relaxation (12 atoms, 200 k-points, spin-polarised, 5 steps): 10 s on 16 vCPUs (AMD EPYC).", "r²SCAN single point with band energies (24 atoms, 324 k-points, bands at 77 k-points, spin-polarised): 3.3 min on 16 vCPUs (Intel Xeon).", "Together these used 3.2 vCPU-hours."]}}